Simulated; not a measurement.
{"formula": "RaFeOsO6", "space_group": "P312", "property": "relaxed structure and formation energy", "method": {"name": "r²SCAN+U (U = 2.5 eV on Fe)", "program": "dft", "known_error": "On oxides and halides with a U in our tests, it missed measured formation enthalpies by 0.03 eV per atom and volumes by 1% on average."}, "notes": ["DFT took every step of the relaxation. No distortion of lower symmetry was looked for, except any that an order of spins or orbitals brings, so the crystal may be unstable against one.", "The values with spin–orbit coupling rest on a further run, with no atom moved and the spins started along c. All the others leave it out.", "The hull is built from a list of measured and predicted phases of these elements, in the same method. Most of those were relaxed by a learned potential and then loosely by DFT, which in a few left the potential's cell as it was.", "The energies of the metals with a U, and of O₂, F₂ and Cl₂, each have a shift that is fitted to measured formation enthalpies.", "The formation energy is relative to bcc Ra, Fe's fitted energy, hcp Os and O₂'s fitted energy.", "Our list of phases has no other structure of this formula, so none was compared.", "Nearly all the compounds of Ra from which the hull is built are copies of like elements' compounds, so a missing competing phase is likelier than usual.", "Radium has no stable isotope, so this crystal is radioactive.", "Its gap is called direct or indirect in the zone of the magnetic cell, which is twice as large as the crystal's primitive cell and folds its bands.", "Its two gaps alone don't show whether spin–orbit coupling has inverted the bands.", "With spin–orbit coupling a gap in r²SCAN+U is usually too narrow, unless the bands are inverted, so it needn't be nearer the real one than the gap without.", "The magnetic orders were compared without spin–orbit coupling, which is strong on Os, and can change which is lowest.", "r²SCAN+U can choose the wrong magnetic order, or give one to a crystal that really has none."], "caution": "Some of these results are doubtful; see the notes after them.", "structure": {"cell": {"a": 5.293, "c": 5.697}, "sites": [["Ra", "1a", 0, 0, 0], ["Fe", "1d", "1/3", "2/3", 0.5], ["Os", "1f", "2/3", "1/3", 0.5], ["O", "6l", 0.422, 0.0168, 0.6943]], "relaxed_in": "r²SCAN+U (U = 2.5 eV on Fe)", "before_relaxation": {"source": "a guess, made by putting other elements into another crystal's structure, with its cell estimated from like compounds, by learned potentials and a fit to DFT's volumes", "space_group": "P312", "cell": {"a": 5.221, "c": 5.637}, "sites": [["Ra", "1a", 0, 0, 0], ["Fe", "1d", "1/3", "2/3", 0.5], ["Os", "1f", "2/3", "1/3", 0.5], ["O", "6l", 0.3997, 0.0042, 0.6903]]}}, "values": {"formation_energy_eV_per_atom": -1.799, "energy_above_hull_meV_per_atom": 14, "band_gap_eV": 0.26, "gap_is_direct": true, "least_direct_gap_eV": 0.26, "density_g_per_cm3": 6.82, "volume_Å3_per_atom": 15.36, "magnetic_order": "antiferromagnetic", "kind_of_order_is_decided_in_this_method": true, "net_moment_μB_per_formula_unit": 0.0, "formation_energy_with_spin_orbit_eV_per_atom": -1.8, "band_gap_with_spin_orbit_eV": 0.09, "dimensions_of_bonding": 3, "is_polar": false, "nearest_neighbours_Å": {"Os–O": 1.88, "Fe–O": 2.0, "Ra–O": 2.8}, "neighbours": {"Ra": "6 O at 2.80 Å [RaO₆ octahedron, angles 85 to 97°; 6 more O at 3.56 Å]", "Fe": "6 O at 2.00 Å", "Os": "6 O at 1.88 Å", "O": "1 Os at 1.88 Å, 1 Fe at 2.00 Å (Os–O–Fe 104°) and 1 Ra at 2.80 Å"}, "shortest_distances_of_other_pairs_Å": {"Fe–Os": 3.06}, "lowest_mixture_of_other_formulas": [{"formula": "Ra2OsO6", "space_group": "Fm-3m", "share_of_atoms": 0.375, "formation_energy_eV_per_atom": -2.136, "structure_is_by_analogy": true}, {"formula": "Fe2O3", "space_group": "R-3c", "share_of_atoms": 0.278, "formation_energy_eV_per_atom": -1.703, "structure_is_from": "the Materials Project"}, {"formula": "Ra2Os3O10", "space_group": "C2/m", "share_of_atoms": 0.208, "formation_energy_eV_per_atom": -1.827, "structure_is_by_analogy": true}, {"formula": "OsO4", "space_group": "C2/c", "share_of_atoms": 0.139, "formation_energy_eV_per_atom": -1.141, "structure_is_from": "the Materials Project"}], "energy_above_that_mixture_meV_per_atom": 14}, "notes_on_the_results": {"notes": ["Through its 6 O, Ra shares corners with 6 Fe and 6 Os. Through its 6 O, Fe shares edges with 3 Os, and corners with 6 Ra. Through its 6 O, Os shares edges with 3 Fe, and corners with 6 Ra.", "The relaxed crystal is itself among the listed phases, one built by analogy with a form of BaFeOsO₆.", "Occupations of the d shells' natural orbitals, out of 1 for each spin, with U = 2.5 eV on Fe: Fe, majority 1.00, 0.99 × 4 and minority 0.27 × 2, 0.10 × 2, 0.07.", "The electrons with a U may settle in several states, and this is the lowest that a search found in this cell.", "The crystal has moments on Os, which has no U, and in our tests on such compounds so narrow a gap in r²SCAN+U was typically a seventh of HSE06's."]}, "run_times": {"relaxation_and_ground_state": ["r²SCAN+U single point, 13 runs: from 16 s (9 atoms, 150 k-points, light settings) to 91 s (9 atoms, 384 k-points, spin-polarised) on 4 vCPUs (Intel Xeon), summing to 8.8 min.", "r²SCAN+U single point, 8 runs (spin-polarised): from 16 s (18 atoms, 96 k-points, light settings) to 3.1 min (18 atoms, 384 k-points) on 16 vCPUs (Intel Xeon), summing to 7.2 min.", "r²SCAN+U search for the lowest filling of the orbitals, 2 runs (spin-polarised, light settings): 18 s (18 atoms, 12 k-points) and 20 s (9 atoms, 3×3×3 k-mesh) on 4 vCPUs (Intel Xeon).", "r²SCAN+U relaxation, 2 runs (spin-polarised): 2.0 min (18 atoms, 80 k-points, 6 steps) and 2.2 min (9 atoms, 7×7×7 k-mesh, 9 steps) on 16 vCPUs (Intel Xeon).", "r²SCAN+U single point with band energies, 3 runs (18 atoms, 384 k-points, spin-polarised): from 53 s (bands at 24 k-points) to 82 s (bands at 70 k-points) on 16 vCPUs (Intel Xeon), summing to 3.2 min.", "r²SCAN+U single point with band energies (18 atoms, 48 k-points, bands at 12 k-points, spin-polarised): 60 s on 4 vCPUs (Intel Xeon).", "r²SCAN+U+SOC single point with band energies, 2 runs (18 atoms, 48 k-points): 1.8 min (bands at 12 k-points) and 6.7 min (with a search for the band edges over many further k-points) on 16 vCPUs (Intel Xeon).", "Together these used 6.9 vCPU-hours."]}}